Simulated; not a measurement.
{"formula": "CaZn2As2", "space_group": "P-3m1", "property": "point defect", "of": {"defect": "As vacancy"}, "method": {"name": "r²SCAN supercell at one k-point, searched from several starting structures in PBEsol, corrected for its size, and set against HSE06's band edges", "program": "VASP 6.6.1, with our DFT code for the band edges and the permittivity, and pydefect 0.10.1 for the correction", "known_error": "Seven anion vacancies' levels were 0.6 eV from measured ones on average; formation energies were 0.5 eV off for Schottky and Frenkel pairs, nearly all in halides, and a like calculation of neutral oxygen vacancies was 0.8 eV off."}, "notes": ["Charges from +3 to −1 were calculated, in a supercell of 50 atoms whose images lie 10.0 Å apart. There, at one mean-value k-point, away from Γ, VASP relaxed 14 defect structures with PBEsol, and then, with r²SCAN, the best at each charge that the defect held. A relaxation stops, often at its first step in the second functional, once it is predicted to gain under 4 meV more in the first or 8 meV in the second, and that gain is counted. One that runs out of steps may have up to 50 meV left. The size correction (after Kumagai and Oba) uses a static permittivity of 18 to 21 by axis."], "structure": {"cell": {"a": 4.146, "c": 6.99}, "sites": [["Ca", "1a", 0, 0, 0], ["Zn", "2d", "1/3", "2/3", 0.3691], ["As", "2d", "1/3", "2/3", 0.7404]], "relaxed_in": "r²SCAN", "starting_structure": "a measured one from the Crystallography Open Database"}, "values": {"host_band_gap_eV": 1.28, "stable_charges": null, "transition_levels": [{"charges": "+1/0", "above_valence_band_eV": null, "below_conduction_band_eV": null}, {"charges": "0/-1", "above_valence_band_eV": null, "below_conduction_band_eV": null}], "formation_energy_with_fermi_level_at_valence_band_top_eV": {"+2": 2.2, "+1": 1.53, "0": 2.31, "-1": 3.26}, "formation_energy_with_fermi_level_in_mid_gap_eV": 2.18, "growth_for_these_energies": {"favours_the_defect": "most", "chemical_potentials_from_elements_at_0_K_eV": {"As": -1.02}, "in_equilibrium_with": ["solid Ca₄Zn₅₁ from the Materials Project", "solid Ca₂ZnAs₂ (structure by analogy)"]}, "opposite_growth": {"chemical_potentials_from_elements_at_0_K_eV": {"As": 0.0}, "in_equilibrium_with": ["elemental As"], "adds_to_formation_energy_eV": 1.02}, "unpaired_electrons": {"+1": 0, "0": 1, "-1": 0}, "capture_of_a_carrier": {"charge_before": 0, "captures": "hole", "zero_phonon_line_eV": 0.78, "relaxation_energy_eV": 0.28, "mean_phonon_energy_meV": 19, "huang_rhys_factor": 14.6, "classical_barrier_to_nonradiative_capture_eV": 0.23, "emission_peak_if_radiative_eV": 0.5, "emission_width_at_300_K_eV": 0.29}}, "ground_state": {"method": "r²SCAN", "program": "our DFT code", "energy_above_hull_meV_per_atom": 0, "magnetic_order": "none"}, "notes_on_the_results": {"notes": ["Aligned by the mean electrostatic potential, HSE06's valence-band top lies 0.18 eV below r²SCAN's, and its conduction-band bottom 0.24 eV above r²SCAN's, whose gap is 0.87 eV with the supercell's settings. Unless it is said below, a deep level stays put while those edges move, so its depth changes by that edge's shift.", "At a charge of +1, its 4 nearest Zn (at first 2.51 to 2.60 Å away) move by up to 0.5 Å inwards, and its 3 nearest Ca (at first 3.00 Å away) move about 0.1 Å outwards. At a charge of 0, with one unpaired electron and 37% of the atoms' spin on two Zn, its 4 nearest Zn (at first 2.51 to 2.60 Å away) move by up to 0.6 Å inwards, and its 3 nearest Ca (at first 3.00 Å away) move about 0.05 Å outwards. At a charge of −1, its 4 nearest Zn (at first 2.51 to 2.60 Å away) move by 0.2 to 0.5 Å inwards, and its 3 nearest Ca (at first 3.00 Å away) move by up to 0.2 Å outwards and 0.1 Å inwards.", "At a charge of 0 the defect can capture a hole from the valence-band top, which frees 0.78 eV. The atoms then move, by 2.9 amu^½ Å in mass-weighted distance, and give 0.28 eV to phonons, so the emission peaks at 0.50 eV. Of that relaxation, 0.07 eV is the correction for the cell's size, mostly for the ions' polarisation beyond it. The motion and its forces are only those within the cell. By the forces that set off that motion, the phonons' mean energy is 19 meV, and so the Huang–Rhys factor is 15. That makes the band 0.17 eV wide at half its height in the cold, and 0.29 eV at 300 K. The two states' parabolas cross 0.23 eV up, which is the classical barrier to capture without light. Any error in HSE06's gap passes into these energies. Stiff modes rule the phonons' mean energy, so the Huang–Rhys factor is a lower bound. In our tests in GaN, this method's emission peaks were 0.15 to 0.9 eV too low.", "A separate search, for the crystal's doping limits, found this defect lower, with a formation energy at the valence-band top of 3.76 eV at a charge of −2 and 4.95 eV at −3. So which charges are stable isn't settled, nor is any level or energy that this undercuts. With the Fermi level at the conduction-band bottom, Zn on As's site and a distant vacancy of Zn together cost 1.5 eV less, so there this vacancy may turn into such a pair.", "These numbers aren't settled, and are only for information. The charges that came out stable are +1, 0 and −1. With the Fermi level at the valence-band top, the formation energy came out at 2.78 eV at a charge of +3. Counted from the valence-band top, the runs put the level (+1/0) at 0.78 eV and the level (0/−1) at 0.95 eV.", "At a charge of +2, where it isn't stable, the last carriers may be the band's own, which only so small a cell holds near the defect. The charge 0 is stable by only 0.08 eV, which is within this method's error, so it may not be stable at all.", "The remaining notes are on the crystal's structure and ground state.", "At its size, the gap in r²SCAN is typically 20 to 40% too narrow, by our tests, and can be under half the real one."]}, "run_times": {"this_property": ["Our DFT code, r²SCAN single point (5 atoms, 144 k-points): 6 s on 4 vCPUs (AMD EPYC).", "Our DFT code, HSE06 single point with band energies (5 atoms, 196 k-points, bands at 1 k-point): 22 s on 16 vCPUs (AMD EPYC).", "Our DFT code, r²SCAN single point with band energies (5 atoms, 240 k-points, bands at 4 k-points): 5 s on 4 vCPUs (AMD EPYC).", "Our DFT code, r²SCAN DFPT Γ-point phonons, permittivity and Born charges with their ground state (5 atoms, 243 k-points, 1,125-point k-mesh for the density and further k-points of its own for the field's response): 39 s on 16 vCPUs (AMD EPYC).", "pydefect, finite-size charge corrections, 17 runs: 2 to 3 s each on 4 vCPUs (AMD EPYC), summing to 39 s.", "Its runs, timed or not, include those on the perfect crystal, and any on an element, but not those behind its hull of competing phases."]}}